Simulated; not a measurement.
{"formula": "LiGe2MoO6", "space_group": "C2/c", "property": "relaxed structure and formation energy", "method": {"name": "r²SCAN+U (U = 2.7 eV on Mo)", "program": "our DFT code", "known_error": "On oxides and halides with a U in our tests, it missed measured formation enthalpies by 0.03 eV per atom and volumes by 1% on average. Its competing phases and elements may have used any of our builds. Put on one zero, their energies agreed within 0.13 meV per atom in nine of ten, but about one magnetic run in fifty ended in another state."}, "notes": ["The hull is built from a list of measured and predicted phases of these elements, in the same method. Most of those were relaxed by a learned potential and then loosely by DFT, which in a few left the potential's cell as it was.", "The energies of the metals with a U, and of O₂, F₂ and Cl₂, each have a shift that is fitted to measured formation enthalpies.", "A label such as O1 counts that element's sites, in the structure's order.", "Our list of phases has no other structure of this formula, so none was compared.", "In r²SCAN+U, our DFT code puts Mo₂O₃, of which our lists have no measured sample, 0.2 eV per Mo below a mixture of Mo and MoO₂, with the metal at its fitted energy. VASP, whose U acts on other orbitals, puts it 0.1 eV above. So the energy of a reaction in which trivalent Mo changes its valence is unsure by a few tenths of an eV per Mo, which can bear on the energy above the hull.", "The gap in r²SCAN+U may be too narrow, but a U on Mo or W can also open a gap in a crystal that is really a metal.", "r²SCAN+U can choose the wrong magnetic order, or give one to a crystal that really has none."], "caution": "Some of these results are doubtful; see the notes after them.", "structure": {"cell": {"a": 9.918, "b": 9.057, "c": 5.295, "beta": 103.58}, "sites": [["Li", "4e", 0, 0.2662, 0.25], ["Ge", "8f", 0.1968, 0.4076, 0.7687], ["Mo", "4e", 0, 0.9077, 0.25], ["O", "8f", 0.1196, 0.0893, 0.1423], ["O", "8f", 0.1191, 0.2512, 0.619], ["O", "8f", 0.1427, 0.4393, 1.0604]], "relaxed_in": "r²SCAN+U (U = 2.7 eV on Mo)", "before_relaxation": {"source": "a calculated one from the Alexandria database", "space_group": "C2/c", "cell": {"a": 10.102, "b": 9.323, "c": 5.609, "beta": 108.82}, "sites": [["Li", "4e", 0, 0.2397, 0.25], ["Ge", "8f", 0.1958, 0.4112, 0.7348], ["Mo", "4e", 0, 0.9013, 0.25], ["O", "8f", 0.1162, 0.0818, 0.1494], ["O", "8f", 0.122, 0.2468, 0.619], ["O", "8f", 0.1382, 0.4563, 0.9943]]}}, "values": {"formation_energy_eV_per_atom": -2.01, "energy_above_hull_meV_per_atom": 0, "band_gap_eV": 2.68, "gap_is_direct": false, "least_direct_gap_eV": 2.71, "density_g_per_cm3": 4.94, "volume_Å3_per_atom": 11.56, "magnetic_order": "antiferromagnetic", "kind_of_order_is_decided_in_this_method": true, "net_moment_μB_per_formula_unit": 0.0, "dimensions_of_bonding": 3, "is_polar": false, "nearest_neighbours_Å": {"Ge–O": 1.72, "Li–O": 2.04, "Mo–O": 2.08}, "neighbours": {"Li": "6 O (2 at 2.04, 2 at 2.15 and 2 at 2.48 Å) [LiO₆ octahedron, uneven bonds, angles 84 to 101°]", "Ge": "4 O (1 at 1.72 and 3 at 1.77 Å) [GeO₄ tetrahedron, angles 106 to 117°]", "Mo": "6 O (2 at 2.08, 2 at 2.14 and 2 at 2.18 Å) [MoO₆ octahedron, angles 82 to 96°]", "O1": "1 Ge at 1.77 Å, 2 Mo at 2.14 and 2.18 Å and 1 Li at 2.15 Å", "O2": "1 Ge at 1.72 Å, 1 Li at 2.04 Å and 1 Mo at 2.08 Å", "O3": "2 Ge at 1.77 Å (124° apart) and 1 Li at 2.48 Å"}, "shortest_distances_of_other_pairs_Å": {"Li–Mo": 3.08, "Mo–Mo": 3.13, "Ge–Ge": 3.13, "Li–Ge": 3.24, "Ge–Mo": 3.45}, "lowest_mixture_of_other_formulas": [{"formula": "Li4Ge5O12", "space_group": "P-1", "share_of_atoms": 0.525, "formation_energy_eV_per_atom": -2.081, "structure_is_from": "the Materials Project"}, {"formula": "Mo2O3", "space_group": "R-3c", "share_of_atoms": 0.25, "formation_energy_eV_per_atom": -1.926, "structure_is_by_analogy": true}, {"formula": "GeO2", "space_group": "P4_2/mnm", "share_of_atoms": 0.225, "formation_energy_eV_per_atom": -1.917, "structure_is_from": "the Materials Project"}], "energy_above_that_mixture_meV_per_atom": -4}, "notes_on_the_results": {"notes": ["DFT reaches this structure both by itself and after a learned potential has taken the relaxation's first steps. No distortion of lower symmetry was looked for, except any that an order of spins or orbitals brings, so the crystal may be unstable against one.", "Through its 6 O, Li shares edges with 3 Mo, and corners with 8 Ge. Through its 4 O, Ge shares corners with 4 Li, 2 Ge (Ge–O–Ge 124°) and 3 Mo. Through its 6 O, Mo shares edges with 3 Li and 2 Mo, and corners with 6 Ge.", "The formation energy is relative to bcc Li, diamond Ge, Mo's fitted energy and O₂'s fitted energy.", "Occupations of the d shells' natural orbitals, out of 1 for each spin, with U = 2.7 eV on Mo: Mo, majority 0.98 × 3, 0.29, 0.28 and minority 0.25, 0.24, 0.11, 0.10, 0.09.", "The band gap is indirect, from the zone-boundary point k = (0, 0, 0.5) to Γ. The least direct gap lies at Γ. Here k is in the reciprocal axes of the conventional cell.", "A U works against bonds between atoms of Mo or W, and favours moments in their place. In our tests the U stretched the Mo–Mo pairs of four halides 0.6 to 0.7 Å beyond their measured lengths, which r²SCAN alone missed by 0.2 to 0.3. It stretched two other crystals' by 0.2, and left several as they were. In this crystal, atoms of Mo or W have moments, and their polyhedra share edges or faces. Not all such neighbours really bond. But if these do, their moments, their couplings and the gap may be false, and a form with shorter bonds may be more stable. An oxide may also seem much more stable than it is: of 36 with such moments, the U lowered the energy above the hull in 28, and by over 100 meV per atom in 11."]}, "run_times": {"relaxation_and_ground_state": ["The learned potential PET-MAD, first guess at the structure, which DFT may not use (20 atoms): 20 s on 4 vCPUs (AMD EPYC).", "Our DFT code, r²SCAN+U single point, 17 runs (20 atoms, spin-polarised): from 18 s (32 k-points, light settings) to 1.8 min (48 k-points) on 4 vCPUs (Intel Xeon), summing to 9.3 min.", "Our DFT code, r²SCAN+U single point, 49 runs (spin-polarised): from 7 s (40 atoms, 16 k-points, light settings) to 92 s (40 atoms, 96 k-points) on 16 vCPUs, summing to 23 min.", "Our DFT code, r²SCAN+U search for the lowest filling of the orbitals, 3 runs (20 atoms, 12 k-points, spin-polarised, light settings): 5.2 to 11 min each on 4 vCPUs (Intel Xeon), summing to 26 min.", "Our DFT code, r²SCAN+U relaxation, 17 runs (spin-polarised): from 6 s (20 atoms, 36 k-points, 2 steps) to 3.0 min (20 atoms, 175 k-points, 2 steps) on 16 vCPUs (Intel Xeon), summing to 15 min.", "Our DFT code, r²SCAN+U single point, 3 runs (20 atoms): from 17 s (30 k-points, light settings) to 53 s (48 k-points, spin-polarised) on 4 vCPUs (Intel Xeon), summing to 88 s.", "Our DFT code, r²SCAN+U single point (20 atoms, 30 k-points, light settings): 20 s on 16 vCPUs (Intel Xeon).", "Our DFT code, r²SCAN+U single point with band energies, 2 runs (20 atoms, 180 k-points, spin-polarised): 70 s (bands at 27 k-points) and 71 s (bands at 96 k-points) on 16 vCPUs (Intel Xeon).", "Together these used 13 vCPU-hours."]}}